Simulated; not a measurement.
{"formula": "BaLaCu2O5", "space_group": "P4/mmm", "property": "Bader charges", "method": {"name": "r²SCAN, with Bader's analysis of the density", "program": "our DFT code", "known_error": "In our tests on over 100 crystals, our DFT code's and VASP's mean charges of an element differed by 0.01 e in the median, and by about 0.3 e at most, in perchlorates, where our DFT code's match a calculation with all the electrons."}, "notes": ["A Bader charge is not an oxidation state: in a salt it's usually smaller, and in an alloy it also counts how the atoms share the space.", "Our own script averages the atoms' charges, and gives any maximum of the density on a bond between two like atoms of a non-metal or metalloid to those atoms.", "Electrons between the atoms, as in an electride, count as an atom's unless the density has a maximum there.", "The remaining notes are on the crystal's structure and ground state.", "Without a U, r²SCAN can turn an insulating oxide or halide with moments into a metal.", "r²SCAN can give a metal moments that are too large, or that the real one lacks, and can choose the wrong order."], "values": {"mean_charges_e": {"Ba": 1.59, "La": 2.12, "Cu": 1.2, "O": -1.22}, "mean_basin_volumes_Å3": {"Ba": 21.5, "La": 17.1, "Cu": 9.5, "O": 12.2}}, "structure": {"cell": {"a": 3.928, "c": 7.685}, "sites": [["Ba", "1a", 0, 0, 0], ["La", "1b", 0, 0, 0.5], ["Cu", "2h", 0.5, 0.5, 0.2573], ["O", "1c", 0.5, 0.5, 0], ["O", "4i", 0, 0.5, 0.2966]], "relaxed_in": "r²SCAN", "starting_structure": "a calculated one from the Alexandria database"}, "ground_state": {"method": "r²SCAN", "program": "our DFT code", "energy_above_hull_meV_per_atom": 20, "magnetic_order": "antiferromagnetic"}, "run_times": {"this_property": ["Our DFT code, r²SCAN single point with Bader charges (18 atoms, 400 k-points, spin-polarised): 36 s on 16 vCPUs (AMD EPYC)."]}}